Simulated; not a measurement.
{"material": "amorphous SiO₂/largely crystalline HfO₂ with an oxide layer of 50% Ge and 50% La, at 3.6×10¹⁴ cations/cm²", "family": "thinner and thicker dipole layers between amorphous silica and largely crystalline hafnia", "design": {"dopant": "La", "codopant": "Ge", "share": 50, "cations": 4}, "added_cations_1e14_per_cm2": {"Ge": 1.81, "La": 1.81}, "method": "Learned potentials made this structure. NEP89 quenched the two films, and PET-MAD relaxed them, and then, with every mass set to 25 u, melted the middle of the stack at 5000 K, held it at 3200 K for 4.5 ps, cooled it to 1400 K in 9 ps and then to 100 K, and relaxed it. r²SCAN at 500 eV (PAW, Γ point, dipole correction) then relaxed it for up to 12 steps, towards 0.12 eV/Å. Atoms tagged 0 stayed where the potentials put them, and those tagged 2 moved as one body. The undoped stacks' and crystalline oxides' values were calculated beforehand in the DFT code, with the same PAW files. A threshold shift is the vacuum step of a blank, which is the same stack with a layer of HfO₂, less this stack's. The blank's layer has as many cations as this one. What HSE06 adds to the blank is taken from a blank with eight. No cell was tested for whether bonds still join the silica to the hafnia.", "check_against_measurements": "At this dose the method failed its check. With La, Al and Y, mean shifts from the blank were 0.165 V off, where predicting no shift gives 0.166, though the three came out in the measured order. From the stack with no layer, which wasn't the check's zero, they were 0.05 V off. The measured values were interpolated or scaled from other doses, and the other elements and quantities are unchecked at this one. No measured shift was compared for Ge. Measured with La alone, in other stacks: −55 mV for each 10¹⁴/cm² (Suarez-Segovia et al., IEEE Electron Device Letters), and −0.35 V from a cap of unknown dose (Sato et al., VLSI Symposium 2008).", "limits": "There is no silicon channel, gate metal or fixed charge, and the layer was put at the interface by hand. The potentials have no explicit long-range electrostatics. PET-MAD's energies favour large dipoles more than r²SCAN's do, so it probably exaggerates differences between layers. The slab's free faces can set its gap. The melt's height is fixed by an assumed volume for each oxide, which the added thickness mostly repeats.", "note": "This is one small glass. Its step scatters from glass to glass by 0.6 to 1.2 V, depending on the layer, so only the mean of many is a prediction. A state's shares are as the DFT code divides it among the atoms, and another division would give other shares.", "zero_of_the_shifts": "The blank only adds HfO₂ to HfO₂, which should shift nothing, yet its vacuum step lies 0.21 ± 0.05 V from that of the stack with no layer, for an unknown cause. So the zero of these shifts is unsure by about that much, and those from the blank were mostly more negative than the measured ones.", "threshold_shift_of_all_cells_V": {"mean": -0.225, "standard_error": 0.069, "cells": 127, "mean_from_the_stack_with_no_layer": -0.007}, "r2SCAN": {"vacuum_step_hafnia_less_silica_eV": -0.321, "slab_gap_eV": 4.211, "highest_filled_state_shares": {"O": 0.95, "Si": 0.0, "Hf": 0.05, "Ge": 0.0, "La": 0.0}, "lowest_empty_state_shares": {"O": 0.07, "Si": 0.0, "Hf": 0.01, "Ge": 0.01, "La": 0.91}, "threshold_shift_V": -1.059, "largest_force_left_eV_per_angstrom": 0.105, "dopants": {"Ge": {"effective_coordination_number": 4.4, "oxygen_bond_angstrom": 1.815, "share_of_its_oxygens_on_Si": 0.22, "share_of_its_oxygens_on_Hf": 0.67}, "La": {"effective_coordination_number": 5.8, "oxygen_bond_angstrom": 2.483, "share_of_its_oxygens_on_Si": 0.21, "share_of_its_oxygens_on_Hf": 0.86}}, "Si_O_Si_bridges": 45, "oxygens_on_one_Si": 6, "O_O_bonds": 0}, "structure_from_the_learned_potentials": {"cell_angstrom": [10.5, 10.5, 28.0], "elements": "O O Si O O O O O O O Si O O O Si Si O O Si Si O O Si Si O O Si O Si Si O Si Si Si Si Si O Si Si O Si O Si O O O O O Si O O O O O O Si O O O O O O O Si O O Si O O O O O Hf O O Hf O O O O O Hf Hf Hf O Hf O O O O Hf O O O Hf O O Hf Hf O O O O O O O Hf O O O Hf Hf Hf O O O O O O O O Hf O O O Hf Hf Hf O Hf O Hf O O Hf O O O O Hf Hf Hf O O O Ge O O La La O O O O Ge", "tags": "01011101001011010000100101111100011100000000010100001111011111011111100021121221221111222221221111221121121221112112212122112112122221121122122111111111111", "positions_angstrom": [[8.918, 8.432, 8.348], [1.969, 2.815, 11.834], [9.775, 1.052, 7.115], [6.717, 9.304, 9.615], [9.363, 9.173, 10.546], [5.673, 0.731, 11.05], [4.837, 8.443, 7.946], [4.434, 9.179, 14.589], [6.283, 1.078, 8.562], [0.777, 1.049, 6.527], [4.722, 5.537, 13.285], [5.702, 6.305, 5.518], [0.443, 0.585, 11.123], [5.044, 6.637, 9.966], [7.134, 6.383, 6.39], [0.961, 2.074, 10.785], [3.78, 4.45, 5.263], [2.109, 9.531, 5.402], [1.842, 8.138, 6.244], [5.511, 2.351, 7.917], [3.38, 7.684, 16.486], [2.535, 3.349, 7.217], [4.111, 5.93, 5.914], [8.695, 3.741, 10.503], [6.579, 3.515, 7.694], [9.784, 7.859, 15.348], [9.655, 0.225, 10.193], [7.395, 9.878, 14.525], [0.535, 7.351, 14.497], [8.125, 8.47, 9.756], [4.159, 5.885, 7.538], [8.142, 3.76, 7.416], [2.794, 3.078, 8.786], [10.272, 5.285, 12.555], [2.383, 4.354, 11.376], [3.331, 8.007, 14.868], [8.94, 2.442, 6.815], [2.239, 0.499, 6.101], [9.228, 8.556, 6.758], [8.087, 7.658, 5.988], [5.133, 6.892, 8.381], [8.111, 5.044, 6.391], [3.501, 2.99, 5.952], [4.367, 2.756, 8.985], [4.866, 2.257, 6.442], [10.078, 2.908, 10.702], [2.849, 6.98, 5.595], [7.192, 3.019, 10.636], [3.508, 9.333, 8.276], [3.264, 0.193, 7.382], [6.653, 6.576, 7.932], [2.259, 8.384, 7.813], [7.595, 7.185, 10.616], [3.595, 4.747, 12.374], [1.096, 5.269, 11.617], [5.388, 9.718, 10.526], [0.204, 7.961, 6.3], [2.634, 4.378, 9.782], [8.233, 0.839, 10.592], [5.928, 6.085, 12.376], [5.456, 8.556, 11.663], [0.06, 4.249, 13.803], [8.663, 4.085, 8.927], [6.83, 1.47, 10.176], [3.903, 9.736, 9.809], [8.941, 4.891, 11.658], [6.055, 7.115, 11.16], [1.79, 1.981, 9.387], [1.826, 8.393, 14.32], [9.102, 10.183, 6.506], [2.8, 1.732, 5.17], [9.939, 0.973, 8.735], [10.264, 7.975, 22.404], [5.363, 2.035, 15.47], [0.315, 4.535, 16.904], [6.763, 2.727, 22.406], [1.508, 5.207, 19.128], [1.516, 4.02, 22.778], [3.264, 1.252, 21.016], [5.076, 10.479, 19.152], [10.262, 9.226, 20.82], [3.264, 2.725, 22.404], [4.895, 1.314, 17.278], [10.238, 9.092, 18.556], [1.609, 2.658, 18.965], [8.424, 6.968, 16.611], [8.514, 1.581, 22.83], [3.264, 6.502, 21.018], [6.765, 6.502, 21.018], [8.512, 9.27, 22.778], [8.514, 5.389, 21.305], [0.205, 10.195, 16.956], [10.265, 6.504, 21.014], [1.513, 1.579, 22.828], [1.357, 1.331, 17.413], [3.125, 2.625, 16.935], [8.547, 5.051, 15.704], [10.318, 3.749, 18.735], [3.264, 7.976, 22.405], [5.013, 1.579, 22.83], [8.5, 10.189, 19.252], [10.012, 7.047, 17.913], [10.263, 1.253, 21.017], [7.014, 2.386, 17.368], [4.993, 5.217, 19.161], [5.014, 6.829, 22.83], [5.084, 6.533, 17.398], [6.763, 9.225, 20.821], [10.263, 3.976, 20.824], [8.38, 8.924, 17.284], [6.759, 9.069, 18.668], [6.693, 3.494, 15.518], [6.765, 7.974, 22.405], [1.443, 10.466, 19.179], [8.505, 2.648, 14.994], [5.01, 4.02, 22.778], [8.51, 4.021, 22.78], [3.274, 5.246, 17.156], [6.764, 1.252, 21.018], [9.889, 2.086, 17.822], [8.516, 6.829, 22.83], [5.014, 0.139, 21.305], [7.033, 7.06, 18.207], [0.752, 2.432, 15.567], [3.263, 3.976, 20.82], [3.247, 3.846, 18.692], [6.625, 3.869, 18.71], [1.512, 0.14, 21.303], [4.902, 2.66, 18.825], [5.013, 5.39, 21.306], [5.013, 9.27, 22.778], [8.512, 0.141, 21.305], [6.763, 3.974, 20.822], [1.681, 8.022, 18.551], [3.246, 9.293, 18.675], [1.512, 9.27, 22.776], [10.332, 6.793, 13.128], [8.491, 4.623, 19.079], [3.264, 9.224, 20.821], [10.264, 2.726, 22.406], [1.456, 6.389, 17.408], [1.513, 5.39, 21.306], [1.512, 6.829, 22.83], [5.266, 4.478, 14.349], [3.178, 0.145, 17.195], [6.07, 9.132, 15.262], [3.854, 6.658, 14.067], [4.808, 7.997, 18.71], [8.595, 0.538, 16.201], [2.549, 3.906, 15.113], [6.175, 4.818, 16.953], [6.31, 7.434, 15.797], [1.338, 6.171, 15.325], [6.047, 10.047, 16.866], [9.866, 3.769, 15.416]]}, "structure_after_r2SCAN": {"cell_angstrom": [10.5, 10.5, 28.0], "elements": "O O Si O O O O O O O Si O O O Si Si O O Si Si O O Si Si O O Si O Si Si O Si Si Si Si Si O Si Si O Si O Si O O O O O Si O O O O O O Si O O O O O O O Si O O Si O O O O O Hf O O Hf O O O O O Hf Hf Hf O Hf O O O O Hf O O O Hf O O Hf Hf O O O O O O O Hf O O O Hf Hf Hf O O O O O O O O Hf O O O Hf Hf Hf O Hf O Hf O O Hf O O O O Hf Hf Hf O O O Ge O O La La O O O O Ge", "tags": "01011101001011010000100101111100011100000000010100001111011111011111100021121221221111222221221111221121121221112112212122112112122221121122122111111111111", "positions_angstrom": [[8.918, 8.432, 8.348], [1.867, 2.904, 11.814], [9.775, 1.052, 7.115], [6.693, 9.32, 9.618], [9.335, 9.166, 10.55], [5.64, 0.737, 11.054], [4.837, 8.443, 7.946], [3.848, 9.316, 14.453], [6.283, 1.078, 8.562], [0.777, 1.049, 6.527], [4.366, 5.711, 13.228], [5.702, 6.305, 5.518], [0.418, 0.596, 11.121], [5.022, 6.642, 9.962], [7.134, 6.383, 6.39], [0.906, 2.092, 10.772], [3.78, 4.45, 5.263], [2.109, 9.531, 5.402], [1.842, 8.138, 6.244], [5.511, 2.351, 7.917], [2.852, 7.708, 16.304], [2.535, 3.349, 7.217], [4.111, 5.93, 5.914], [8.61, 3.704, 10.478], [6.579, 3.515, 7.694], [9.159, 7.887, 15.118], [9.637, 0.216, 10.195], [6.794, 9.97, 14.346], [-0.003, 7.446, 14.364], [8.092, 8.464, 9.764], [4.159, 5.885, 7.538], [8.142, 3.76, 7.416], [2.794, 3.078, 8.786], [10.015, 5.34, 12.459], [2.198, 4.446, 11.28], [2.786, 8.104, 14.714], [8.94, 2.442, 6.815], [2.239, 0.499, 6.101], [9.228, 8.556, 6.758], [8.087, 7.658, 5.988], [5.133, 6.892, 8.381], [8.111, 5.044, 6.391], [3.501, 2.99, 5.952], [4.367, 2.756, 8.985], [4.866, 2.257, 6.442], [10.007, 2.904, 10.709], [2.849, 6.98, 5.595], [7.12, 2.992, 10.587], [3.508, 9.333, 8.276], [3.264, 0.193, 7.382], [6.653, 6.576, 7.932], [2.259, 8.384, 7.813], [7.522, 7.209, 10.65], [3.442, 4.935, 12.134], [0.876, 5.296, 11.565], [5.355, 9.731, 10.529], [0.204, 7.961, 6.3], [2.496, 4.408, 9.692], [8.215, 0.832, 10.588], [5.726, 6.189, 12.473], [5.385, 8.586, 11.663], [-0.314, 4.307, 13.719], [8.663, 4.085, 8.927], [6.803, 1.44, 10.172], [3.876, 9.75, 9.799], [8.726, 4.904, 11.556], [5.977, 7.133, 11.202], [1.789, 1.98, 9.4], [1.273, 8.5, 14.209], [9.102, 10.183, 6.506], [2.8, 1.732, 5.17], [9.939, 0.973, 8.735], [9.623, 7.972, 22.254], [4.706, 2.159, 15.338], [-0.226, 4.536, 16.741], [6.123, 2.725, 22.256], [0.887, 5.225, 18.98], [0.876, 4.018, 22.628], [2.623, 1.249, 20.866], [4.447, 10.499, 18.994], [9.622, 9.224, 20.67], [2.623, 2.723, 22.254], [4.268, 1.343, 17.117], [9.608, 9.096, 18.4], [0.973, 2.676, 18.842], [7.811, 7.006, 16.41], [7.873, 1.579, 22.68], [2.623, 6.5, 20.868], [6.124, 6.499, 20.868], [7.872, 9.268, 22.628], [7.874, 5.387, 21.155], [-0.413, 10.213, 16.819], [9.624, 6.502, 20.864], [0.872, 1.577, 22.678], [0.738, 1.36, 17.288], [2.486, 2.628, 16.827], [8.007, 5.072, 15.551], [9.7, 3.788, 18.581], [2.623, 7.973, 22.255], [4.373, 1.577, 22.68], [7.87, 10.215, 19.092], [9.404, 7.06, 17.704], [9.623, 1.251, 20.868], [6.431, 2.424, 17.203], [4.37, 5.232, 19.006], [4.374, 6.827, 22.68], [4.485, 6.565, 17.248], [6.122, 9.223, 20.672], [9.622, 3.974, 20.674], [7.781, 8.948, 17.128], [6.139, 9.103, 18.516], [6.149, 3.538, 15.406], [6.124, 7.972, 22.255], [0.81, 10.474, 19.031], [7.952, 2.696, 14.804], [4.369, 4.018, 22.629], [7.87, 4.019, 22.63], [2.68, 5.254, 17.002], [6.123, 1.25, 20.868], [9.274, 2.14, 17.65], [7.876, 6.827, 22.68], [4.373, 0.137, 21.155], [6.417, 7.113, 18.032], [0.182, 2.423, 15.422], [2.623, 3.973, 20.67], [2.622, 3.861, 18.558], [6.01, 3.888, 18.567], [0.872, 0.138, 21.153], [4.289, 2.683, 18.66], [4.373, 5.388, 21.156], [4.372, 9.267, 22.628], [7.872, 0.138, 21.155], [6.123, 3.972, 20.672], [1.07, 8.047, 18.36], [2.626, 9.319, 18.539], [0.871, 9.268, 22.626], [9.969, 6.869, 12.932], [7.871, 4.65, 18.933], [2.623, 9.222, 20.671], [9.623, 2.723, 22.256], [0.854, 6.401, 17.256], [0.872, 5.388, 21.156], [0.872, 6.827, 22.68], [4.73, 4.63, 14.337], [2.56, 0.159, 17.051], [5.489, 9.205, 15.099], [3.358, 6.822, 13.837], [4.185, 8.018, 18.559], [8.016, 0.582, 16.049], [2.044, 3.882, 14.988], [5.649, 4.882, 16.83], [5.722, 7.495, 15.605], [0.778, 6.269, 15.201], [5.446, 10.096, 16.71], [9.337, 3.784, 15.266]]}, "run_times": ["melt and quench of 2 cells with the learned potential PET-MAD, 64 runs (155 atoms): 2,180 to 5,433 s each on 4 vCPUs (AMD EPYC, Intel Xeon).", "r²SCAN relaxation, 128 runs (155 atoms): 104 to 811 s each on 16 vCPUs (AMD EPYC, Intel Xeon).", "HSE06 single point, 4 runs (155 atoms): 494 to 588 s each on 16 vCPUs (AMD EPYC)."]}